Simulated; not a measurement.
{"material": "amorphous Al₅₆Hf₄₄ oxynitride with 45% N", "nominal_atomic_percent": {"Al": 23.29, "Hf": 18.3, "N": 26.28, "O": 32.12}, "how_its_cells_were_made": "The learned potential PET-MAD-S 1.6 cooled 6 melts of about 101 atoms (starting temperature 3600 to 4500 K) at 80 to 98 K/ps, with its pressure corrected to DFT's, to 45% of their starting temperature, and then to 300 K in a few ps. VASP, in r²SCAN+rVV10 without spin, then relaxed each glass's atoms and volume at 0 K. Springs kept the hot anions from pairing. So fast a quench leaves more disorder than a real glass has, and the composition may really crystallise or unmix.", "cell": "Number 6 of 6. One cell's values scatter about the glass's.", "atoms_in_the_cell": {"Al": 24, "Hf": 18, "N": 26, "O": 33}, "structure": {"method": "A learned potential's quench, last relaxed in r²SCAN+rVV10 by our DFT code.", "cubic_cell_side_angstrom": 10.533, "positions_angstrom": {"Al": [[4.65, 5.46, 2.08], [7.7, 5.38, 3.02], [2.31, 8.29, 4.75], [8.53, 7.74, 5.35], [10.43, 5.89, 1.66], [6.32, 2.79, 6.4], [7.53, 6.63, 0.5], [2.07, 3.58, 1.67], [8.38, 5.08, 5.85], [0.18, 8.58, 3.15], [3.15, 0.04, 10.23], [0.51, 9.74, 0.06], [6.53, 10.07, 6.93], [4.05, 8.4, 7.59], [6.38, 1.52, 9.1], [6.8, 4.5, 8.75], [0.48, 5.86, 5.26], [7.01, 7.27, 7.93], [9.15, 0.69, 1.11], [9.39, 6.0, 9.29], [6.21, 9.18, 9.94], [10.26, 1.49, 9.21], [1.06, 4.4, 9.26], [4.5, 6.59, 9.71]], "Hf": [[5.51, 7.18, 4.72], [3.71, 5.28, 7.28], [5.25, 1.33, 1.54], [7.68, 9.22, 2.52], [5.03, 0.23, 4.49], [3.93, 3.21, 9.65], [4.54, 8.76, 1.89], [10.51, 3.14, 3.7], [4.08, 3.41, 4.32], [7.89, 3.35, 0.81], [9.05, 9.3, 8.36], [1.96, 7.42, 0.18], [7.69, 2.04, 3.92], [0.05, 0.18, 5.78], [1.08, 7.43, 7.67], [3.4, 0.69, 7.17], [1.15, 3.36, 6.64], [1.85, 0.21, 2.5]], "N": [[7.53, 0.72, 2.1], [6.06, 2.59, 0.06], [0.53, 8.31, 9.39], [4.75, 9.81, 6.42], [8.5, 3.67, 2.86], [6.71, 8.24, 1.01], [7.54, 8.56, 6.66], [2.37, 9.32, 0.89], [9.64, 1.43, 4.45], [1.33, 9.77, 4.22], [9.38, 2.26, 0.19], [3.95, 6.79, 0.97], [8.0, 4.97, 10.07], [3.89, 0.09, 2.82], [2.87, 6.8, 8.74], [10.36, 9.99, 1.84], [5.59, 2.17, 3.52], [8.3, 7.49, 9.3], [5.0, 4.93, 9.05], [7.47, 6.3, 4.59], [2.65, 3.68, 8.04], [6.09, 9.02, 3.69], [7.01, 10.39, 8.7], [4.96, 10.15, 0.35], [5.48, 7.88, 8.83], [10.15, 4.26, 5.39]], "O": [[2.22, 4.03, 0.01], [1.38, 2.15, 2.41], [3.72, 3.92, 2.21], [0.72, 7.41, 1.82], [1.51, 1.31, 6.55], [4.64, 1.69, 8.39], [2.06, 3.35, 4.69], [8.76, 6.37, 1.9], [3.91, 1.65, 5.46], [1.94, 5.63, 6.26], [6.71, 1.06, 5.82], [3.74, 7.92, 3.81], [4.76, 6.92, 6.5], [0.81, 4.63, 2.42], [1.28, 0.66, 9.82], [7.4, 5.55, 7.39], [0.16, 3.05, 8.46], [0.18, 5.58, 8.15], [10.33, 8.89, 6.73], [7.52, 3.54, 5.41], [3.28, 9.81, 8.61], [4.92, 3.93, 6.15], [6.94, 2.87, 8.03], [3.43, 1.71, 0.49], [9.7, 0.67, 7.64], [6.42, 5.41, 1.75], [4.76, 5.46, 3.88], [9.11, 8.64, 3.94], [2.5, 8.38, 6.5], [9.39, 10.35, 10.06], [9.61, 6.58, 6.09], [0.95, 7.21, 4.28], [0.21, 5.61, 10.5]]}}, "density": {"method": "The volume that VASP's r²SCAN+rVV10 gave after the learned potential's quench.", "known_error": "It was 4% from the measured density (root mean square) in 45 oxide glasses and dense films.", "g_per_cm3": 6.75}, "thermal_conductivity": {"method": "Calculated by the harmonic theory of Allen and Feldman, in r²SCAN+rVV10 without spin, by our plane-wave PAW DFT code. That relaxed the cell's atoms again at its volume, to 0.003 eV/Å, and found its force constants by perturbation theory, at 500 eV and Γ. They were interpolated to 4×4×4 wavevectors, with the long-ranged forces of the Born charges. A mode's diffusivity sums its couplings to the others by the heat flux, and we gave that sum's delta function a Gaussian's standard deviation of 1.4 meV, which is four spacings of the lower half of the modes. The modes have Bose–Einstein statistics, and the structure is frozen at every temperature. Anharmonicity, the long free paths of sound waves, any electrons' heat and a film's interfaces are left out.", "known_error": "It usually reads low, and it failed its check on films. For about 55 bulk oxide glasses at room temperature, it gave a median 0.8 of the measured value, and 0.65 to 1.1 for eight in ten. About a quarter of those were measured as diffusivities, which we multiplied by our own heat capacities. For 19 oxide and nitride films the median was 0.8 too, but that range was 0.5 to 1.6, and it predicted the changes between one laboratory's films no better than assuming none. In–Zn and In–Ga–Zn oxides read 0.45 to 0.75, and no oxide of Hf or Zr could be checked. Other temperatures are nearly unchecked, and the cold values can be much lower still, as Si₃N₄'s was at 100 K.", "at_300_k_w_per_m_k": 0.92, "along_x_y_and_z_at_300_k_w_per_m_k": [0.87, 0.92, 0.971], "by_temperature_w_per_m_k": {"100 K": 0.365, "150 K": 0.556, "200 K": 0.713, "250 K": 0.832, "300 K": 0.92, "400 K": 1.03, "500 K": 1.1, "600 K": 1.14}}, "dielectric_response": {"method": "Perturbation theory in r²SCAN+rVV10 by our DFT code, on a shifted 2×2×2 mesh, with the ions' part from the harmonic modes at Γ. One soft mode can dominate that part in a cell.", "known_error": "These weren't themselves checked against measurements. In 356 oxide cells both constants were a median 2% above those of a method in VASP, whose static constant erred by about 25% against measured oxides. That one was 1.6 to 1.8 times too high for five of nine films with much La or Zr, and only 0.4 to 0.6 of the four highest measured constants, those of Nb₂O₅, SrTa₂O₆, LaLuO₃ and a bismuth borate.", "electronic_dielectric_constant": 4.73, "static_dielectric_constant": 16.9, "mean_born_charges_e": {"Al": 2.86, "Hf": 4.66, "N": -2.88, "O": -2.35}}, "run_times": ["r²SCAN+rVV10 relaxation, perturbation theory with a field and Allen–Feldman sums in our DFT code (101 atoms): 564 s on 16 vCPUs (AMD EPYC)."]}